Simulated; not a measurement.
{"formula": "Co2CrSi", "space_group": "Fm-3m", "property": "band gap", "method": {"name": "HSE06, without phonons or spin–orbit coupling", "program": "dft", "known_error": "In our tests HSE06 and r²SCAN disagreed on which magnets are half-metals, as on Co₂MnSi and Co₂FeSi, and we have no test of one spin's gap against measurement."}, "notes": ["HSE06 exaggerates a metal's splitting of the spins, and can make a half-metal of one that really has no such gap, or no moments.", "The remaining notes are on the crystal's structure and ground state.", "r²SCAN can give a metal moments that are too large, or that the real one lacks, and can choose the wrong order."], "values": {"band_gap_eV": 0.0, "gap_of_one_spin_eV": 2.88}, "structure": {"cell": {"a": 5.589}, "sites": [["Co", "8c", 0.25, 0.25, 0.25], ["Cr", "4a", 0, 0, 0], ["Si", "4b", 0.5, 0.5, 0.5]], "relaxed_in": "r²SCAN", "starting_structure": "a calculated one from the Open Quantum Materials Database"}, "ground_state": {"method": "r²SCAN", "program": "dft", "energy_above_hull_meV_per_atom": 0, "band_gap_eV": 0.0, "magnetic_order": "ferromagnetic"}, "notes_on_the_results": {"notes": ["It is a half-metal in HSE06: the minority spin has a gap of 2.88 eV, with the Fermi level about 0.2 eV above the gap's lower edge.", "In r²SCAN it is a half-metal too."]}, "run_times": {"this_property": ["HSE06 single point with band energies (4 atoms, 7×7×7 k-mesh, bands at 8 k-points, spin-polarised): 18 s on 16 vCPUs (AMD EPYC).", "HSE06 single point (4 atoms, 7×7×7 k-mesh, spin-polarised): 12 s on 16 vCPUs (AMD EPYC).", "Together these used 8.0 vCPU-minutes."]}}